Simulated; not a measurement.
{"formula": "Ba2IrAuGe", "space_group": "P4/nmm", "property": "Mössbauer parameters", "of": {"nucleus": "193Ir"}, "method": {"name": "r²SCAN", "program": "dft", "known_error": "These runs use's own PAW data, which differ from the ground state's."}, "notes": ["Spin–orbit coupling is left out, which can move the gradients at and beside Ir and Au. In our tests it moved some heavy elements' by next to nothing, and Bi's in Bi₂Se₃ by over half."], "values": {"sites": {"Ir": {"isomer_shift_mm_per_s": -0.51, "quadrupole_splitting_mm_per_s": -0.05, "Vzz_1e21_V_per_m2": -0.32, "asymmetry": 0, "Vzz_axis": "along c"}}}, "structure": {"origin_choice": 2, "cell": {"a": 4.364, "c": 16.338}, "sites": [["Ba", "2c", 0.25, 0.25, 0.1679], ["Ba", "2c", 0.25, 0.25, 0.5927], ["Ir", "2a", 0.75, 0.25, 0], ["Au", "2c", 0.25, 0.25, 0.3794], ["Ge", "2c", 0.25, 0.25, 0.9242]], "relaxed_in": "r²SCAN", "starting_structure": "a calculated one from the Alexandria database"}, "ground_state": {"method": "r²SCAN", "program": "dft", "energy_above_hull_meV_per_atom": 64, "magnetic_order": "none"}, "notes_on_the_results": {"notes": ["The parameters are for atoms at rest. Velocities are for the γ ray of 73 keV. The splitting has the sign of eQVzz, for the ground level's tabulated quadrupole moment Q of +751 mb (Stone, IAEA, INDC(NDS)-0833, 2021).", "At Ir, a coarser mesh of k-points changes the quadrupole splitting by 0.01 mm/s.", "By Löwdin's projections in the DFT code, Ir's d orbitals hold 8.08 electrons, and dxy + dx²−y² − (dxz + dyz)/2 − dz² is −0.27, with z along the axis of Vzz. These counts move charge from anions to cations, so they compare only between sites with like neighbours, and to about 0.03 electron. A positive imbalance makes Vzz more positive, but uneven p orbitals, which aren't counted, often outweigh it.", "The isomer shift is against Ir metal, from the density at the nucleus by a straight line that is fitted to the measured shifts of 7 sites. So few sites make the known error itself unsure, and five of them are complex ions, which we calculated in salts of our own choice."]}, "run_times": {"this_property": ["r²SCAN single point with electric field gradients (10 atoms, 1,352 k-points): 2.6 min on 4 vCPUs (Intel Xeon).", "r²SCAN single point with electric field gradients on a coarser k-mesh as a check (10 atoms, 676 k-points): 57 s on 4 vCPUs (Intel Xeon).", "r²SCAN single point (10 atoms, 363 k-points): 30 s on 4 vCPUs (AMD EPYC).", "Together these used 16 vCPU-minutes."]}}